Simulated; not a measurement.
{"formula": "Ca3TeO6", "space_group": "R3", "property": "elastic stiffness", "method": {"name": "r²SCAN, from the stresses under strains of about 1% with the atoms relaxed, at 0 K", "program": "dft", "known_error": "In our tests of r²SCAN on semiconductors and insulators without moments, the bulk modulus was typically 6% from the measured one (167 crystals), and the shear modulus 4%, mostly too high (57)."}, "notes": ["The constants are the independent ones, in Voigt's notation, with x along a and y in the plane of a and b.", "The first three moduli are a polycrystal's, as Hill's means of Reuss's and Voigt's bounds, and they give the sound speeds and the Debye temperature. The hydrostatic bulk modulus is a single crystal's, in the limit of zero pressure. The minimum conductivity is Cahill's estimate of what vibrations alone would carry in the same solid fully disordered, at high temperature, and isn't the crystal's.", "An elastically stable crystal can still have unstable vibrations.", "The values leave out spin–orbit coupling.", "The remaining notes are on the crystal's structure and ground state.", "The gap in r²SCAN is typically 20 to 30% too narrow, by our tests."], "caution": "The crystal's structure or ground state is in some doubt; see the notes after the results.", "structure": {"cell": {"a": 5.683, "c": 14.354}, "sites": [["Ca", "3a", 0, 0, 0], ["Ca", "3a", 0, 0, 0.2253], ["Ca", "3a", 0, 0, 0.4968], ["Te", "3a", 0, 0, 0.7171], ["O", "9b", 0.022, 0.6102, 0.4551], ["O", "9b", 0.0845, 0.3807, 0.3007]], "relaxed_in": "r²SCAN", "starting_structure": "a calculated one from the Alexandria database"}, "values": {"bulk_modulus_GPa": 113, "shear_modulus_GPa": 59.7, "young_modulus_GPa": 152, "poisson_ratio": 0.28, "elastically_stable": true, "elastic_constants_GPa": {"C11": 225, "C12": 98.9, "C13": 74.4, "C33": 128, "C44": 67.7, "C14": -3.5, "C15": 11.1}, "density_g_per_cm3": 4.27, "hydrostatic_bulk_modulus_GPa": 107, "bulk_modulus_bounds_GPa": [107, 119], "shear_modulus_bounds_GPa": [57.6, 61.8], "universal_anisotropy_index": 0.47, "bulk_over_shear_modulus": 1.9, "young_moduli_along_x_y_z_GPa": [162, 162, 93.5], "linear_compressibilities_along_x_y_z_per_TPa": [1.76, 1.76, 5.79], "longitudinal_sound_speed_km_per_s": 6.73, "transverse_sound_speed_km_per_s": 3.74, "mean_sound_speed_km_per_s": 4.17, "debye_temperature_K": 522, "minimum_lattice_thermal_conductivity_W_per_m_K": 1.4}, "ground_state": {"method": "r²SCAN", "program": "dft", "energy_above_hull_meV_per_atom": 32, "magnetic_order": "none"}, "notes_on_the_results": {"notes": ["The remaining notes are on the crystal's structure and ground state.", "The crystal lies 32 meV per atom above another structure of this formula, one built by analogy with a form of Mg₃TeO₆, in space group R-3.", "Another structure of this formula, one from the Materials Project in space group P2_1/c, lies 30 meV per atom below the crystal."]}, "run_times": {"this_property": ["r²SCAN relaxation in a fixed cell for the elastic constants, 4 runs (10 atoms, 5×5×5 k-mesh): from 9 s (4 steps) to 31 s (5 steps) on 16 vCPUs, summing to 90 s.", "r²SCAN relaxation in a fixed cell for the elastic constants (10 atoms, 5×5×5 k-mesh, 3 steps): 26 s on 4 vCPUs (Intel Xeon).", "Together these used 26 vCPU-minutes."]}}